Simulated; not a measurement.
{"formula": "Zr3Ge2", "space_group": "P4/mbm", "property": "relaxed structure and formation energy", "method": {"name": "r²SCAN", "program": "dft", "known_error": "On alloys and other crystals with few anions or none in our tests, it missed measured formation enthalpies by 0.05 eV per atom and volumes by 1.5% on average. Its competing phases and elements may have used one too. Put on one zero, their energies agreed within 0.13 meV per atom in nine of ten, but about one magnetic run in fifty ended in another state."}, "notes": ["A learned potential took the relaxation's first steps, and DFT finished it. No distortion of lower symmetry was looked for, except any that an order of spins or orbitals brings, so the crystal may be unstable against one.", "The hull is built from a list of measured and predicted phases of these elements, in the same method. Most of those were relaxed by a learned potential and then loosely by DFT, which in a few left the potential's cell as it was.", "In our tests the cohesive energies of 22 transition metals missed by 0.4 eV per atom on average, and a compound carries its elements' errors in proportion.", "The states at the Fermi level are averaged over about 0.1 eV.", "A label such as Zr1 counts that element's sites, in the structure's order.", "The formation energy is relative to ω-Zr (lower in r²SCAN than its usual form) and diamond Ge.", "Our list of phases has no other structure of this formula, so none was compared."], "values": {"formation_energy_eV_per_atom": -0.894, "energy_above_hull_meV_per_atom": 0, "cohesive_energy_eV_per_atom": 5.86, "band_gap_eV": 0.0, "states_at_fermi_level_per_eV_per_atom": 0.76, "unenhanced_sommerfeld_coefficient_mJ_per_K2_per_mol_of_atoms": 1.8, "density_g_per_cm3": 7.14, "volume_Å3_per_atom": 19.49, "magnetic_order": "none", "dimensions_of_bonding": 3, "is_polar": false, "nearest_neighbours_Å": {"Ge–Ge": 2.63, "Zr–Ge": 2.77}, "neighbours": {"Zr1": "4 Ge at 2.83 Å and 10 Zr (8 at 3.27 and 2 at 3.75 Å)", "Zr2": "6 Ge (2 at 2.77 and 4 at 2.88 Å) and 5 Zr (4 at 3.27 and 1 at 3.49 Å)", "Ge": "1 Ge at 2.63 Å and 8 Zr (2 at 2.77, 2 at 2.83 and 4 at 2.88 Å)"}, "lowest_mixture_of_other_formulas": [{"formula": "Zr5Ge3", "space_group": "P6_3/mcm", "share_of_atoms": 0.64, "formation_energy_eV_per_atom": -0.874, "structure_is_from": "the Materials Project"}, {"formula": "Zr5Ge4", "space_group": "P4_12_12", "share_of_atoms": 0.36, "formation_energy_eV_per_atom": -0.921, "structure_is_from": "the Materials Project"}], "energy_above_that_mixture_meV_per_atom": -3}, "structure": {"cell": {"a": 7.212, "c": 3.747}, "sites": [["Zr", "2a", 0, 0, 0], ["Zr", "4h", 0.171, 0.671, 0.5], ["Ge", "4g", 0.3712, 0.8712, 0]], "relaxed_in": "r²SCAN", "before_relaxation": {"source": "a calculated one from the Alexandria database", "space_group": "P4/mbm", "cell": {"a": 7.248, "c": 3.743}, "sites": [["Zr", "2a", 0, 0, 0], ["Zr", "4h", 0.1712, 0.6712, 0.5], ["Ge", "4g", 0.3708, 0.8708, 0]]}}, "notes_on_the_results": {"notes": ["The relaxed crystal is itself among the listed phases, one built by analogy with a form of Hf₃Ge₂.", "No lower state came from starting with parallel or opposed spins. The first, coarse run had moments, which died in the relaxation."]}, "run_times": {"relaxation_and_ground_state": ["The learned potential PET-MAD, first guess at the structure, which DFT may not use (10 atoms): 9 s on 4 vCPUs (Intel Xeon).", "r²SCAN single point, 8 runs: from 6 s (10 atoms, 160 k-points, light settings) to 39 s (20 atoms, 96 k-points, spin-polarised, light settings) on 4 vCPUs, summing to 2.2 min.", "r²SCAN single point, 2 runs (spin-polarised, light settings): 3 s (10 atoms, 160 k-points) and 3 s (20 atoms, 80 k-points) on one H100 GPU.", "r²SCAN single point, 2 runs: 8 s (10 atoms, 448 k-points) and 48 s (20 atoms, 96 k-points, spin-polarised, light settings) on 16 vCPUs (Intel Xeon).", "r²SCAN relaxation, 2 runs (10 atoms, 192 k-points, spin-polarised, 5 steps): 88 s to 2.1 min each on 4 vCPUs.", "r²SCAN single point with band energies (10 atoms, 224 k-points, bands at 138 k-points): 57 s on 4 vCPUs (Intel Xeon).", "Together these used 42 vCPU-minutes and 6 s of an H100."]}}